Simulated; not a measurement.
{"series": "A free film of non-polar orthorhombic (Pbcn) Hf0.5Zr0.5O2 with (111) faces, at its crystal's own lattice, bare", "what_changes": "the thickness", "about": "These values are gathered from the members' own records, and the series may have further members that aren't given here. A pair of members is compared in the methods that have both. The methods disagree on it if two put it in opposite orders, each by more than any stated margin, and it's otherwise too close to tell if one is within that margin. Signs are counted likewise. A percentage is null where the mean size is within the margin. Agreement between methods doesn't show that they're right.", "quantities": [{"quantity": "the mean surface energy of its two faces, in J/m²", "methods_and_checks": ["Single points, in VASP unless another code is named, on r²SCAN+rVV10 structures that the learned potential PET-MAD searched, at 0 K with static nuclei. One-shot HSE06 is HSE06's energy and levels on r²SCAN+rVV10's orbitals, without self-consistency. r²SCAN+rVV10's bare surface energies, as means over Wulff shapes, against 17 measured on oxides, nearly all by calorimetry on powders: 28% off on average (our mark is 25%), and 7 are too large in size; the changes between them are 79% off (mark 50%), and 37 of 49 go the right way. This missed our marks. The measurements disagree too: monoclinic ZrO2 has 3.45 J/m² by its heat of solution (Radha et al., 2009), and 1.93 by that of adsorbing water (Drazin and Castro, 2015). r²SCAN+rVV10's shifts of the outer atoms, against 18 from diffraction on TiO2, Al2O3, MgO and ZnO: 64% off on average (our mark is 40%), and 12 are too large in size; 16 of 18 have the right sign. This missed our marks. A search with twice the effort, from another seed, found a lower form, by over 0.02 J/m², in 0 of 40 bare films that keep their phase. The largest gain was 0.00 J/m², or 0% of their mean surface energy. The records give the forms so found, but a film with no such start may have missed as much."], "members": [{"member": "2 layers", "note": "A film that we count as having left this phase is 0.09 J/m² lower in r²SCAN+rVV10.", "r²SCAN+rVV10": 1.563, "r²SCAN": 1.368, "PBEsol": 1.266, "LDA": 1.466, "one-shot HSE06": 1.272, "HSE06": 1.269}, {"member": "3 layers", "note": "A film that we count as having left this phase is 0.16 J/m² lower in r²SCAN+rVV10. Any faces with which it leaves its phase are passed over, so its faces needn't be those that it has at other thicknesses.", "r²SCAN+rVV10": 1.596, "r²SCAN": 1.389, "PBEsol": 1.286, "LDA": 1.487, "one-shot HSE06": 1.278, "HSE06": 1.275}, {"member": "4 layers", "note": "A film that we count as having left this phase is 0.22 J/m² lower in r²SCAN+rVV10. Any faces with which it leaves its phase are passed over, so its faces needn't be those that it has at other thicknesses.", "r²SCAN+rVV10": 1.614, "r²SCAN": 1.403, "PBEsol": 1.302, "LDA": 1.506, "one-shot HSE06": 1.291, "PBEsol in Quantum ESPRESSO": 1.31}, {"member": "5 layers", "note": "A film that we count as having left this phase is 0.29 J/m² lower in r²SCAN+rVV10. Any faces with which it leaves its phase are passed over, so its faces needn't be those that it has at other thicknesses.", "r²SCAN+rVV10": 1.613, "r²SCAN": 1.402, "PBEsol": 1.301, "LDA": 1.503, "one-shot HSE06": 1.288}, {"member": "8 layers", "note": "A film that we count as having left this phase is 0.50 J/m² lower in r²SCAN+rVV10. A triplet of the film was tried, and didn't converge. Any faces with which it leaves its phase are passed over, so its faces needn't be those that it has at other thicknesses.", "r²SCAN+rVV10": 1.615, "r²SCAN": 1.401, "PBEsol": 1.301, "LDA": 1.508, "one-shot HSE06": 1.285}], "agreement": {"margin": 0.02, "all methods": {"on_each_member's_sign": {"agree": 5, "disagree": 0}, "on_each_pair's_order": {"agree": 0, "disagree": 0, "too_close_to_tell": 10}}, "r²SCAN against r²SCAN+rVV10": {"on_each_member's_sign": {"agree": 5, "disagree": 0}, "on_each_pair's_order": {"agree": 4, "disagree": 0, "too_close_to_tell": 6}, "mean_difference": -0.208, "mean_absolute_difference_as_percent_of_the_mean_size": 13.0, "mean_absolute_difference_in_changes_between_members_as_percent_of_their_mean_size": 34.4}, "PBEsol against r²SCAN+rVV10": {"on_each_member's_sign": {"agree": 5, "disagree": 0}, "on_each_pair's_order": {"agree": 3, "disagree": 0, "too_close_to_tell": 7}, "mean_difference": -0.309, "mean_absolute_difference_as_percent_of_the_mean_size": 19.3, "mean_absolute_difference_in_changes_between_members_as_percent_of_their_mean_size": 29.5}, "LDA against r²SCAN+rVV10": {"on_each_member's_sign": {"agree": 5, "disagree": 0}, "on_each_pair's_order": {"agree": 4, "disagree": 0, "too_close_to_tell": 6}, "mean_difference": -0.106, "mean_absolute_difference_as_percent_of_the_mean_size": 6.6, "mean_absolute_difference_in_changes_between_members_as_percent_of_their_mean_size": 23.0}, "one-shot HSE06 against r²SCAN+rVV10": {"on_each_member's_sign": {"agree": 5, "disagree": 0}, "on_each_pair's_order": {"agree": 0, "disagree": 0, "too_close_to_tell": 10}, "mean_difference": -0.317, "mean_absolute_difference_as_percent_of_the_mean_size": 19.8, "mean_absolute_difference_in_changes_between_members_as_percent_of_their_mean_size": 69.7}, "HSE06 against r²SCAN+rVV10": {"on_each_member's_sign": {"agree": 2, "disagree": 0}, "on_each_pair's_order": {"agree": 0, "disagree": 0, "too_close_to_tell": 1}, "mean_difference": -0.308, "mean_absolute_difference_as_percent_of_the_mean_size": 19.5, "mean_absolute_difference_in_changes_between_members_as_percent_of_their_mean_size": 81.8}}}, {"quantity": "the film's energy over the compound's usual crystal, in meV per cation", "methods_and_checks": ["Single points, in VASP unless another code is named, on r²SCAN+rVV10 structures that the learned potential PET-MAD searched, at 0 K with static nuclei. One-shot HSE06 is HSE06's energy and levels on r²SCAN+rVV10's orbitals, without self-consistency. r²SCAN+rVV10's bare surface energies, as means over Wulff shapes, against 17 measured on oxides, nearly all by calorimetry on powders: 28% off on average (our mark is 25%), and 7 are too large in size; the changes between them are 79% off (mark 50%), and 37 of 49 go the right way. This missed our marks. The measurements disagree too: monoclinic ZrO2 has 3.45 J/m² by its heat of solution (Radha et al., 2009), and 1.93 by that of adsorbing water (Drazin and Castro, 2015). r²SCAN+rVV10's shifts of the outer atoms, against 18 from diffraction on TiO2, Al2O3, MgO and ZnO: 64% off on average (our mark is 40%), and 12 are too large in size; 16 of 18 have the right sign. This missed our marks. A search with twice the effort, from another seed, found a lower form, by over 0.02 J/m², in 0 of 40 bare films that keep their phase. The largest gain was 0.00 J/m², or 0% of their mean surface energy. The records give the forms so found, but a film with no such start may have missed as much."], "members": [{"member": "2 layers", "note": "A film that we count as having left this phase is 0.09 J/m² lower in r²SCAN+rVV10.", "r²SCAN+rVV10": 1311.2, "r²SCAN": 1140.0, "PBEsol": 1101.2, "LDA": 1301.0, "one-shot HSE06": 1042.3, "HSE06": 1041.6}, {"member": "3 layers", "note": "A film that we count as having left this phase is 0.16 J/m² lower in r²SCAN+rVV10. Any faces with which it leaves its phase are passed over, so its faces needn't be those that it has at other thicknesses.", "r²SCAN+rVV10": 934.6, "r²SCAN": 806.0, "PBEsol": 792.9, "LDA": 942.5, "one-shot HSE06": 725.1, "HSE06": 725.6}, {"member": "4 layers", "note": "A film that we count as having left this phase is 0.22 J/m² lower in r²SCAN+rVV10. Any faces with which it leaves its phase are passed over, so its faces needn't be those that it has at other thicknesses.", "r²SCAN+rVV10": 740.7, "r²SCAN": 636.8, "PBEsol": 637.6, "LDA": 762.5, "one-shot HSE06": 569.2}, {"member": "5 layers", "note": "A film that we count as having left this phase is 0.29 J/m² lower in r²SCAN+rVV10. Any faces with which it leaves its phase are passed over, so its faces needn't be those that it has at other thicknesses.", "r²SCAN+rVV10": 618.8, "r²SCAN": 530.5, "PBEsol": 538.7, "LDA": 648.1, "one-shot HSE06": 471.0}, {"member": "8 layers", "note": "A film that we count as having left this phase is 0.50 J/m² lower in r²SCAN+rVV10. A triplet of the film was tried, and didn't converge. Any faces with which it leaves its phase are passed over, so its faces needn't be those that it has at other thicknesses.", "r²SCAN+rVV10": 436.6, "r²SCAN": 371.7, "PBEsol": 391.7, "LDA": 478.8, "one-shot HSE06": 324.5}], "agreement": {"margin": 3.0, "all methods": {"on_each_member's_sign": {"agree": 5, "disagree": 0}, "on_each_pair's_order": {"agree": 10, "disagree": 0}}, "r²SCAN against r²SCAN+rVV10": {"on_each_member's_sign": {"agree": 5, "disagree": 0}, "on_each_pair's_order": {"agree": 10, "disagree": 0}, "mean_difference": -111.0, "mean_absolute_difference_as_percent_of_the_mean_size": 13.8, "mean_absolute_difference_in_changes_between_members_as_percent_of_their_mean_size": 12.2}, "PBEsol against r²SCAN+rVV10": {"on_each_member's_sign": {"agree": 5, "disagree": 0}, "on_each_pair's_order": {"agree": 10, "disagree": 0}, "mean_difference": -116.0, "mean_absolute_difference_as_percent_of_the_mean_size": 14.3, "mean_absolute_difference_in_changes_between_members_as_percent_of_their_mean_size": 19.0}, "LDA against r²SCAN+rVV10": {"on_each_member's_sign": {"agree": 5, "disagree": 0}, "on_each_pair's_order": {"agree": 10, "disagree": 0}, "mean_difference": 18.2, "mean_absolute_difference_as_percent_of_the_mean_size": 2.8, "mean_absolute_difference_in_changes_between_members_as_percent_of_their_mean_size": 6.1}, "one-shot HSE06 against r²SCAN+rVV10": {"on_each_member's_sign": {"agree": 5, "disagree": 0}, "on_each_pair's_order": {"agree": 10, "disagree": 0}, "mean_difference": -182.0, "mean_absolute_difference_as_percent_of_the_mean_size": 22.5, "mean_absolute_difference_in_changes_between_members_as_percent_of_their_mean_size": 18.2}, "HSE06 against r²SCAN+rVV10": {"on_each_member's_sign": {"agree": 2, "disagree": 0}, "on_each_pair's_order": {"agree": 1, "disagree": 0}, "mean_difference": -239.0, "mean_absolute_difference_as_percent_of_the_mean_size": 21.3, "mean_absolute_difference_in_changes_between_members_as_percent_of_their_mean_size": 16.1}}}, {"quantity": "the film's gap, in eV", "methods_and_checks": ["Single points, in VASP unless another code is named, on r²SCAN+rVV10 structures that the learned potential PET-MAD searched, at 0 K with static nuclei. One-shot HSE06 is HSE06's energy and levels on r²SCAN+rVV10's orbitals, without self-consistency. The crystals' ionisation energies in HSE06, one-shot or self-consistent, against 9 from photoemission on oxides and GaN: 7% off on average (our mark is 10%), and 3 are too large in size; the changes between them are 71% off (mark 50%), and 24 of 27 go the right way. This missed our marks. A search with twice the effort, from another seed, found a lower form, by over 0.02 J/m², in 0 of 40 bare films that keep their phase. The largest gain was 0.00 J/m², or 0% of their mean surface energy. The records give the forms so found, but a film with no such start may have missed as much. One-shot gaps are wider than self-consistent ones by 10% in TiO2, 32% in CeO2, and within 5% of them in our other compounds that had both."], "members": [{"member": "2 layers", "note": "A film that we count as having left this phase is 0.09 J/m² lower in r²SCAN+rVV10.", "r²SCAN+rVV10": 4.3, "one-shot HSE06": 5.46, "HSE06": 5.31}, {"member": "3 layers", "note": "A film that we count as having left this phase is 0.16 J/m² lower in r²SCAN+rVV10. Any faces with which it leaves its phase are passed over, so its faces needn't be those that it has at other thicknesses.", "r²SCAN+rVV10": 4.32, "one-shot HSE06": 5.53, "HSE06": 5.38}, {"member": "4 layers", "note": "A film that we count as having left this phase is 0.22 J/m² lower in r²SCAN+rVV10. Any faces with which it leaves its phase are passed over, so its faces needn't be those that it has at other thicknesses.", "r²SCAN+rVV10": 4.3, "one-shot HSE06": 5.5}, {"member": "5 layers", "note": "A film that we count as having left this phase is 0.29 J/m² lower in r²SCAN+rVV10. Any faces with which it leaves its phase are passed over, so its faces needn't be those that it has at other thicknesses.", "r²SCAN+rVV10": 4.25, "one-shot HSE06": 5.46}, {"member": "8 layers", "note": "A film that we count as having left this phase is 0.50 J/m² lower in r²SCAN+rVV10. A triplet of the film was tried, and didn't converge. Any faces with which it leaves its phase are passed over, so its faces needn't be those that it has at other thicknesses.", "r²SCAN+rVV10": 4.15, "one-shot HSE06": 5.36}], "agreement": {"margin": 0.05, "all methods": {"on_each_member's_sign": {"agree": 5, "disagree": 0}, "on_each_pair's_order": {"agree": 5, "disagree": 0, "too_close_to_tell": 5}}, "one-shot HSE06 against r²SCAN+rVV10": {"on_each_member's_sign": {"agree": 5, "disagree": 0}, "on_each_pair's_order": {"agree": 5, "disagree": 0, "too_close_to_tell": 5}, "mean_difference": 1.2, "mean_absolute_difference_as_percent_of_the_mean_size": 28.1, "mean_absolute_difference_in_changes_between_members_as_percent_of_their_mean_size": 28.2}, "HSE06 against r²SCAN+rVV10": {"on_each_member's_sign": {"agree": 2, "disagree": 0}, "on_each_pair's_order": {"agree": 0, "disagree": 0, "too_close_to_tell": 1}, "mean_difference": 1.03, "mean_absolute_difference_as_percent_of_the_mean_size": 24.0, "mean_absolute_difference_in_changes_between_members_as_percent_of_their_mean_size": null}}}, {"quantity": "the crystal's ionisation energy through the film's faces, as their mean, in eV", "methods_and_checks": ["Single points, in VASP unless another code is named, on r²SCAN+rVV10 structures that the learned potential PET-MAD searched, at 0 K with static nuclei. One-shot HSE06 is HSE06's energy and levels on r²SCAN+rVV10's orbitals, without self-consistency. The crystals' ionisation energies in HSE06, one-shot or self-consistent, against 9 from photoemission on oxides and GaN: 7% off on average (our mark is 10%), and 3 are too large in size; the changes between them are 71% off (mark 50%), and 24 of 27 go the right way. This missed our marks. A search with twice the effort, from another seed, found a lower form, by over 0.02 J/m², in 0 of 40 bare films that keep their phase. The largest gain was 0.00 J/m², or 0% of their mean surface energy. The records give the forms so found, but a film with no such start may have missed as much. One-shot gaps are wider than self-consistent ones by 10% in TiO2, 32% in CeO2, and within 5% of them in our other compounds that had both."], "members": [{"member": "2 layers", "note": "A film that we count as having left this phase is 0.09 J/m² lower in r²SCAN+rVV10.", "r²SCAN+rVV10": 7.46, "one-shot HSE06": 8.22, "HSE06": 8.21}, {"member": "3 layers", "note": "A film that we count as having left this phase is 0.16 J/m² lower in r²SCAN+rVV10. Any faces with which it leaves its phase are passed over, so its faces needn't be those that it has at other thicknesses.", "r²SCAN+rVV10": 7.72, "one-shot HSE06": 8.47, "HSE06": 8.46}, {"member": "4 layers", "note": "A film that we count as having left this phase is 0.22 J/m² lower in r²SCAN+rVV10. Any faces with which it leaves its phase are passed over, so its faces needn't be those that it has at other thicknesses.", "r²SCAN+rVV10": 7.71, "one-shot HSE06": 8.47}, {"member": "5 layers", "note": "A film that we count as having left this phase is 0.29 J/m² lower in r²SCAN+rVV10. Any faces with which it leaves its phase are passed over, so its faces needn't be those that it has at other thicknesses.", "r²SCAN+rVV10": 7.73, "one-shot HSE06": 8.48}, {"member": "8 layers", "note": "A film that we count as having left this phase is 0.50 J/m² lower in r²SCAN+rVV10. A triplet of the film was tried, and didn't converge. Any faces with which it leaves its phase are passed over, so its faces needn't be those that it has at other thicknesses.", "r²SCAN+rVV10": 7.74, "one-shot HSE06": 8.49}], "agreement": {"margin": 0.05, "all methods": {"on_each_member's_sign": {"agree": 5, "disagree": 0}, "on_each_pair's_order": {"agree": 4, "disagree": 0, "too_close_to_tell": 6}}, "one-shot HSE06 against r²SCAN+rVV10": {"on_each_member's_sign": {"agree": 5, "disagree": 0}, "on_each_pair's_order": {"agree": 4, "disagree": 0, "too_close_to_tell": 6}, "mean_difference": 0.754, "mean_absolute_difference_as_percent_of_the_mean_size": 9.8, "mean_absolute_difference_in_changes_between_members_as_percent_of_their_mean_size": 5.2}, "HSE06 against r²SCAN+rVV10": {"on_each_member's_sign": {"agree": 2, "disagree": 0}, "on_each_pair's_order": {"agree": 1, "disagree": 0}, "mean_difference": 0.745, "mean_absolute_difference_as_percent_of_the_mean_size": 9.8, "mean_absolute_difference_in_changes_between_members_as_percent_of_their_mean_size": 3.8}}}, {"quantity": "the mean surface stress, in N/m", "methods_and_checks": ["Single points, in VASP unless another code is named, on r²SCAN+rVV10 structures that the learned potential PET-MAD searched, at 0 K with static nuclei. One-shot HSE06 is HSE06's energy and levels on r²SCAN+rVV10's orbitals, without self-consistency. It hasn't been checked against measurements. A search with twice the effort, from another seed, found a lower form, by over 0.02 J/m², in 0 of 40 bare films that keep their phase. The largest gain was 0.00 J/m², or 0% of their mean surface energy. The records give the forms so found, but a film with no such start may have missed as much."], "members": [{"member": "2 layers", "note": "A film that we count as having left this phase is 0.09 J/m² lower in r²SCAN+rVV10.", "r²SCAN+rVV10": 2.66}, {"member": "3 layers", "note": "A film that we count as having left this phase is 0.16 J/m² lower in r²SCAN+rVV10. Any faces with which it leaves its phase are passed over, so its faces needn't be those that it has at other thicknesses.", "r²SCAN+rVV10": 1.64}, {"member": "4 layers", "note": "A film that we count as having left this phase is 0.22 J/m² lower in r²SCAN+rVV10. Any faces with which it leaves its phase are passed over, so its faces needn't be those that it has at other thicknesses.", "r²SCAN+rVV10": 1.74}, {"member": "5 layers", "note": "A film that we count as having left this phase is 0.29 J/m² lower in r²SCAN+rVV10. Any faces with which it leaves its phase are passed over, so its faces needn't be those that it has at other thicknesses.", "r²SCAN+rVV10": 1.72}, {"member": "8 layers", "note": "A film that we count as having left this phase is 0.50 J/m² lower in r²SCAN+rVV10. A triplet of the film was tried, and didn't converge. Any faces with which it leaves its phase are passed over, so its faces needn't be those that it has at other thicknesses.", "r²SCAN+rVV10": 1.81}]}]}